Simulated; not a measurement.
{"series": "Knocking Hf, kicked with all its shared ligands, off a rearranged form of bare monoclinic HfO₂(001), along the normal, after a modification (O replaced by 2 Br)", "what_changes": "the coverage, and with it the site", "about": "These values are gathered from the members' own records, and the series may have further members that aren't given here. A pair of members is compared in the methods that have both. The methods disagree on it if two put it in opposite orders, each by more than any stated margin, and it's otherwise too close to tell if one is within that margin. Signs are counted likewise. A percentage is null where the mean size is within the margin. Agreement between methods doesn't show that they're right.", "quantities": [{"quantity": "the least kick that takes it off, in eV", "methods_and_checks": ["Molecular dynamics in r²SCAN in VASP, on few k-points, with each threshold found to within 3%. Where surfaces are compared, each has one site, chosen for its few bonds to the host, and beside a foreign atom if any is. It needn't be the easiest site. A group's atoms all get the same velocity, and the threshold for a recoil of just one of them could be quite different. A sample was searched again in other functionals. Three thresholds in r²SCAN were checked against electron-beam damage. A threshold's largest part is the energy to free an atom, which was checked by 24 elements' cohesive energies, without zero-point or spin–orbit terms. In r²SCAN those are a mean of 0.36 eV (6%) off, and the differences between elements 0.51 eV (25%), of which 94% have the right sign. The three thresholds meet the marks that were set beforehand, and those differences miss theirs, of 20%. Neither check has a surface of this sort, so it's unchecked."], "members": [{"member": "1 in the cell, or 0.9 per nm²: HfBr₂ from atom 85, with 6 bonds to Hf and O", "note": "HfBr₂O leaves. After a weaker kick it comes back while moving fast sideways, and might then bounce off. Its own record lists doubts.", "r²SCAN": 30.9}, {"member": "3 in the cell, or 2.8 per nm²: HfBr₂ from atom 87, with 5 bonds to Hf and O", "note": "HfBr₂O leaves. Its own record lists doubts.", "r²SCAN": 11.5}, {"member": "6 in the cell, or 5.7 per nm²: HfBr₃ from atom 84, with 4 bonds to Br, Hf and O", "note": "Hf₂Br₅O₂ leaves. Its own record lists doubts.", "r²SCAN": 16.5}]}, {"quantity": "the frozen removal energy, in eV", "methods_and_checks": ["In VASP, on few k-points. The energy to take the kicked atoms far away with every atom frozen, theirs and the slab's, as single points on the r²SCAN structure. The slab and the free atoms are each neutral, and each the lowest that a few starting spins led to. The other methods start from r²SCAN's electronic states, and only rVV10 has long-range dispersion. Nothing relaxes, so it's more than a desorption energy. It can't be measured."], "members": [{"member": "1 in the cell, or 0.9 per nm²: HfBr₂ from atom 85, with 6 bonds to Hf and O", "note": "Its own record lists doubts.", "r²SCAN": 19.98, "r²SCAN+rVV10": 20.62, "PBEsol": 19.78, "RPBE": 17.16, "HSE06": 19.73}, {"member": "3 in the cell, or 2.8 per nm²: HfBr₂ from atom 87, with 5 bonds to Hf and O", "note": "Its own record lists doubts.", "r²SCAN": 14.81, "r²SCAN+rVV10": 15.4, "PBEsol": 14.83, "RPBE": 12.54, "HSE06": 14.61}, {"member": "6 in the cell, or 5.7 per nm²: HfBr₃ from atom 84, with 4 bonds to Br, Hf and O", "note": "Its own record lists doubts.", "r²SCAN": 8.24, "r²SCAN+rVV10": 8.83, "PBEsol": 8.12, "RPBE": 6.47, "HSE06": 8.06}], "agreement": {"margin": 0.1, "all methods": {"on_each_member's_sign": {"agree": 3, "disagree": 0}, "on_each_pair's_order": {"agree": 3, "disagree": 0}}, "r²SCAN+rVV10 against r²SCAN": {"on_each_member's_sign": {"agree": 3, "disagree": 0}, "on_each_pair's_order": {"agree": 3, "disagree": 0}, "mean_difference": 0.607, "mean_absolute_difference_as_percent_of_the_mean_size": 4.2, "mean_absolute_difference_in_changes_between_members_as_percent_of_their_mean_size": 0.4}, "PBEsol against r²SCAN": {"on_each_member's_sign": {"agree": 3, "disagree": 0}, "on_each_pair's_order": {"agree": 3, "disagree": 0}, "mean_difference": -0.1, "mean_absolute_difference_as_percent_of_the_mean_size": 0.8, "mean_absolute_difference_in_changes_between_members_as_percent_of_their_mean_size": 1.9}, "RPBE against r²SCAN": {"on_each_member's_sign": {"agree": 3, "disagree": 0}, "on_each_pair's_order": {"agree": 3, "disagree": 0}, "mean_difference": -2.29, "mean_absolute_difference_as_percent_of_the_mean_size": 15.9, "mean_absolute_difference_in_changes_between_members_as_percent_of_their_mean_size": 8.9}, "HSE06 against r²SCAN": {"on_each_member's_sign": {"agree": 3, "disagree": 0}, "on_each_pair's_order": {"agree": 3, "disagree": 0}, "mean_difference": -0.21, "mean_absolute_difference_as_percent_of_the_mean_size": 1.5, "mean_absolute_difference_in_changes_between_members_as_percent_of_their_mean_size": 0.6}}}]}